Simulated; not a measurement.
{"formula": "SiO2", "space_group": "Cc", "property": "vacancy", "of": {"defect": "O vacancy", "site": ["O", "4a", 0.4624, 0.328, 0.313], "charge": 0}, "method": {"name": "r²SCAN supercell, relaxed in a fixed cell", "program": "dft", "known_error": "In 25 pure metals the vacancy's energy was 0.3 eV from the measured one on average and up to 1.1 eV off, and O's in twelve oxides 0.8 eV and up to 1.9; no alloy or metallic compound was checked, and of magnetic compounds only two oxides, whose O vacancies were 0.3 and 0.9 eV too high."}, "notes": ["It is in a supercell of 96 atoms that repeats every 11.9 Å.", "In the compound the chemical potential of O is at most its element's, and wherever it is lower, the vacancy costs less by as much.", "Only the neutral defect was calculated, though in a crystal with a gap a charged one may cost less.", "An element's sites are numbered in the order in which the structure lists them.", "The remaining notes are on the crystal's structure and ground state.", "The gap in r²SCAN is typically 20 to 30% too narrow, by our tests."], "caution": "The crystal's structure or ground state is in some doubt; see the notes after the results.", "structure": {"cell": {"a": 5.053, "b": 8.613, "c": 8.282, "beta": 91.94}, "sites": [["Si", "4a", 0, 0.1262, 0], ["Si", "4a", 0.0026, 0.2096, 0.6257], ["O", "4a", 0.2995, 0.1562, 0.0661], ["O", "4a", 0.301, 0.2705, 0.6041], ["O", "4a", 0.4402, 0.4433, 0.0183], ["O", "4a", 0.4624, 0.328, 0.313]], "relaxed_in": "r²SCAN", "starting_structure": "a calculated one from the Materials Project"}, "values": {"formation_energy_with_its_atom_put_in_its_element_eV": 5.23, "the_same_with_no_atom_moved_eV": 6.86, "element_as": "O₂ molecules", "change_of_net_moment_muB": 0.0}, "ground_state": {"method": "r²SCAN", "program": "dft", "energy_above_hull_meV_per_atom": 8, "magnetic_order": "none"}, "notes_on_the_results": {"notes": ["Of the sites that DFT relaxed, the cheapest is O4.", "Relaxing moves the nearest atoms: 2 Si by 0.41 Å inwards. The distances that shorten by 0.4 Å or more, to under 3.6 Å, are 1 Si–Si from 3.18 to 2.35 Å, 2 O–Si from 3.89 to 3.27 Å, 2 O–Si from 4.02 to 3.30 Å, 2 O–Si from 4.14 to 3.32 Å, 1 O–O from 3.95 to 3.42 Å, 1 O–O from 4.25 to 3.52 Å and 1 more, which may include new bonds.", "The crystal's gap in r²SCAN is 6.35 eV, and the vacancy leaves 2.0 electrons in it, about 0.6 eV above the valence band.", "A learned potential (PET-OMat) gave DFT its first guesses, and found no other low minimum by pushing the atoms around this vacancy. From the undistorted crystal, DFT reached the same energy. Also relaxed: O1, 0.08 eV higher (its largest move is O's 0.70 Å, its shortest new contact is Si–Si at 2.35 Å and its highest filled level lies about 0.5 eV above the valence band); O3, 0.10 eV higher (its largest move is O's 0.74 Å, its shortest new contact is Si–Si at 2.35 Å and its highest filled level lies about 0.6 eV above the valence band); O2, 0.11 eV higher (its largest move is O's 0.80 Å, its shortest new contact is Si–Si at 2.38 Å and its highest filled level lies about 0.5 eV above the valence band).", "The remaining notes are on the crystal's structure and ground state.", "The crystal lies 8 meV per atom above another structure of this formula, a measured one (COD 9005017) in space group P3_221."]}, "run_times": {"this_property": ["The learned potential PET-OMat, relaxations of a supercell with a vacancy (95 atoms, 4 defect positions): 3.7 min on 16 vCPUs (Intel Xeon).", "r²SCAN relaxation in a fixed cell, 9 runs (9 k-points): from 39 s (95 atoms, 7 steps) to 79 s (95 atoms, 10 steps) on 16 vCPUs (AMD EPYC), summing to 7.7 min.", "r²SCAN single point, 25 runs: from 23 s (95 atoms, 9 k-points) to 56 s (95 atoms, 9 k-points, spin-polarised) on 16 vCPUs, summing to 16 min.", "r²SCAN single point, 2 runs (12 atoms): 5 s (72 k-points) and 9 s (96 k-points) on 4 vCPUs (AMD EPYC).", "Together these used 7.4 vCPU-hours.", "Its runs, timed or not, include those on the perfect crystal, but not any shared ones behind its element's energy."]}}